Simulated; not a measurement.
{"formula": "YNiGe3", "space_group": "Cmmm", "property": "cell", "units": {"volume": "Å³ per atom", "a": "Å", "b": "Å", "c": "Å"}, "notes": ["A calculated cell leaves out zero-point and thermal expansion, unless its method names them.", "The starting structure is a calculated one from the Materials Project, with 10 atoms in the primitive cell.", "A method without structure_from relaxed the crystal itself. Its time sums all of its runs on this crystal, with any search of magnetic orders. A method with structure_from starts from that ground state, whose runs its time leaves out, and so does one with relaxed_again_from, which then relaxes the crystal by its own method. Runs on elements and free atoms, which many crystals share, are mostly left out too. Machines differ, so like runs' times can differ severalfold. K-points are counted before symmetry."], "calculated": {"the local density approximation": [{"method": "LDA", "program": "our DFT code", "values": {"volume": 17.04, "a": 4.015, "b": 21.222, "c": 3.999}, "vCPU_hours": 0.15, "longest_run": "Our DFT code, LDA relaxation (10 atoms, 243 k-points, 5 steps): 16 s on 4 vCPUs (AMD EPYC)"}], "GGAs": [{"method": "BLYP", "program": "our DFT code", "values": {"volume": 19.47, "a": 4.222, "b": 21.951, "c": 4.201}, "vCPU_hours": 0.59, "longest_run": "Our DFT code, BLYP single point (10 atoms, 243 k-points, spin-polarised, light settings): 22 s on 4 vCPUs (AMD EPYC)"}, {"method": "PBE", "program": "our DFT code", "values": {"volume": 18.31, "a": 4.111, "b": 21.702, "c": 4.104}, "vCPU_hours": 0.66, "longest_run": "Our DFT code, PBE relaxation (10 atoms, 560 k-points, 4 steps): 23 s on 16 vCPUs (AMD EPYC)"}, {"method": "PBEsol", "program": "our DFT code", "values": {"volume": 17.52, "a": 4.052, "b": 21.427, "c": 4.035}, "vCPU_hours": 0.48, "longest_run": "Our DFT code, PBEsol single point (10 atoms, 243 k-points, spin-polarised, light settings): 22 s on 4 vCPUs (AMD EPYC)"}, {"method": "revPBE", "program": "our DFT code", "values": {"volume": 18.65, "a": 4.144, "b": 21.809, "c": 4.127}, "vCPU_hours": 0.46, "longest_run": "Our DFT code, revPBE single point (10 atoms, 243 k-points, spin-polarised, light settings): 24 s on 4 vCPUs (AMD EPYC)"}, {"method": "RPBE", "program": "our DFT code", "values": {"volume": 18.78, "a": 4.155, "b": 21.856, "c": 4.137}, "vCPU_hours": 0.61, "longest_run": "Our DFT code, RPBE single point (20 atoms, 100 k-points, spin-polarised, light settings): 26 s on 16 vCPUs (Intel Xeon)"}], "GGAs with dispersion forces": [{"method": "BEEF-vdW", "program": "VASP 6.6.1", "values": {"volume": 18.57, "a": 4.136, "b": 21.817, "c": 4.116}}, {"method": "optB86b-vdW", "program": "VASP 6.6.1", "values": {"volume": 17.89, "a": 4.081, "b": 21.551, "c": 4.069}}, {"method": "PBE+D3", "program": "our DFT code", "values": {"volume": 17.65, "a": 4.063, "b": 21.507, "c": 4.039}, "vCPU_hours": 0.48, "longest_run": "Our DFT code, PBE+D3 single point (10 atoms, 243 k-points, spin-polarised, light settings): 22 s on 4 vCPUs (AMD EPYC)"}, {"method": "rev-vdW-DF2", "program": "VASP 6.6.1", "values": {"volume": 17.93, "a": 4.084, "b": 21.564, "c": 4.071}}, {"method": "revPBE+D3", "program": "our DFT code", "values": {"volume": 17.39, "a": 4.041, "b": 21.463, "c": 4.011}, "vCPU_hours": 0.56, "longest_run": "Our DFT code, revPBE+D3 single point with band energies (10 atoms, 240 k-points, bands at 212 k-points): 24 s on 16 vCPUs (Intel Xeon)"}, {"method": "rVV10", "program": "VASP 6.6.1", "values": {"volume": 18.8, "a": 4.159, "b": 21.852, "c": 4.136}}, {"method": "vdW-DF-cx", "program": "VASP 6.6.1", "values": {"volume": 17.61, "a": 4.056, "b": 21.484, "c": 4.041}}, {"method": "vdW-DF2", "program": "VASP 6.6.1", "values": {"volume": 20.21, "a": 4.292, "b": 22.183, "c": 4.247}}, {"method": "vdW-DF3-opt2", "program": "VASP 6.6.1", "values": {"volume": 17.91, "a": 4.085, "b": 21.547, "c": 4.071}}], "meta-GGAs": [{"method": "LAK", "program": "VASP 6.6.1", "values": {"volume": 18.61, "a": 4.134, "b": 21.754, "c": 4.14}}, {"method": "MS2", "program": "VASP 6.6.1", "values": {"volume": 17.53, "a": 4.053, "b": 21.373, "c": 4.047}}, {"method": "revTPSS", "program": "VASP 6.6.1", "values": {"volume": 17.55, "a": 4.051, "b": 21.477, "c": 4.036}}, {"method": "r²SCAN", "program": "our DFT code", "values": {"volume": 17.86, "a": 4.073, "b": 21.48, "c": 4.082}, "vCPU_hours": 0.58, "longest_run": "Our DFT code, r²SCAN single point (10 atoms, 243 k-points, spin-polarised, light settings): 27 s on 4 vCPUs (AMD EPYC)"}, {"method": "r²SCAN", "program": "VASP 6.6.1", "values": {"volume": 17.9, "a": 4.079, "b": 21.49, "c": 4.084}}, {"method": "r²SCAN+D3", "program": "our DFT code", "values": {"volume": 17.57, "a": 4.05, "b": 21.402, "c": 4.055}, "vCPU_hours": 0.64, "longest_run": "Our DFT code, r²SCAN+D3 single point (10 atoms, 243 k-points, spin-polarised, light settings): 29 s on 4 vCPUs (AMD EPYC)"}, {"method": "r²SCAN+D4", "program": "our DFT code", "values": {"volume": 17.69, "a": 4.059, "b": 21.435, "c": 4.066}, "vCPU_hours": 0.53, "longest_run": "Our DFT code, r²SCAN+D4 single point (10 atoms, 243 k-points, spin-polarised, light settings): 23 s on 4 vCPUs (AMD EPYC)"}, {"method": "r²SCAN+rVV10", "program": "our DFT code", "values": {"volume": 17.68, "a": 4.058, "b": 21.435, "c": 4.064}, "vCPU_hours": 0.95, "longest_run": "Our DFT code, r²SCAN+rVV10 single point (20 atoms, 144 k-points, spin-polarised, light settings): 40 s on 16 vCPUs (Intel Xeon)"}], "hybrid functionals": [{"method": "B3LYP", "program": "our DFT code", "values": {"volume": 18.62, "a": 4.125, "b": 21.723, "c": 4.155}, "vCPU_hours": 4.9, "longest_run": "Our DFT code, B3LYP relaxation (10 atoms, 72 k-points, 5 steps): 4.8 min on 16 vCPUs (AMD EPYC)"}, {"method": "HSE06", "program": "our DFT code", "values": {"volume": 17.77, "a": 4.054, "b": 21.518, "c": 4.074}, "vCPU_hours": 4.1, "longest_run": "Our DFT code, HSE06 single point (10 atoms, 72 k-points, spin-polarised): 4.8 min on 16 vCPUs (AMD EPYC)"}, {"method": "HSE06+D3", "program": "our DFT code", "values": {"volume": 16.96, "a": 3.989, "b": 21.278, "c": 3.996}, "vCPU_hours": 4.5, "longest_run": "Our DFT code, HSE06+D3 relaxation (10 atoms, 72 k-points, 6 steps): 5.5 min on 16 vCPUs (AMD EPYC)"}, {"method": "HSEsol", "program": "our DFT code", "values": {"volume": 17.27, "a": 4.015, "b": 21.335, "c": 4.032}, "vCPU_hours": 5.4, "longest_run": "Our DFT code, HSEsol relaxation (10 atoms, 72 k-points, 6 steps): 8.7 min on 16 vCPUs (Intel Xeon)"}, {"method": "PBE0", "program": "our DFT code", "values": {"volume": 17.72, "a": 4.047, "b": 21.514, "c": 4.07}, "vCPU_hours": 5.0, "longest_run": "Our DFT code, PBE0 single point (10 atoms, 72 k-points, spin-polarised): 8.2 min on 16 vCPUs (Intel Xeon)"}, {"method": "r²SCAN0", "program": "our DFT code", "values": {"volume": 17.5, "a": 4.029, "b": 21.381, "c": 4.063}, "vCPU_hours": 6.9, "longest_run": "Our DFT code, r²SCAN0 single point (10 atoms, 72 k-points, spin-polarised): 8.8 min on 16 vCPUs (AMD EPYC)"}, {"method": "r²SCANh", "program": "our DFT code", "values": {"volume": 17.72, "a": 4.052, "b": 21.446, "c": 4.079}, "vCPU_hours": 4.7, "longest_run": "Our DFT code, r²SCANh single point (10 atoms, 72 k-points, spin-polarised): 5.8 min on 16 vCPUs (AMD EPYC)"}]}, "without_a_value": [{"methods": ["AM05 in VASP"], "why": "Our set-up doesn't run it."}, {"methods": ["optB88-vdW in VASP"], "why": "Our set-up doesn't run it."}, {"methods": ["PBE+U in our DFT code"], "why": "Our set-up doesn't run it: PBE+U's Hubbard U and elements' energies were fitted to oxides, and don't hold in an alloy."}, {"methods": ["SCAN in VASP"], "why": "Our set-up doesn't run it."}, {"methods": ["OFR2 in VASP"], "why": "Our set-up doesn't run it."}]}